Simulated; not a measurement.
{"formula": "HfZr3Ge2C2", "space_group": "P3m1", "property": "electric field gradients and quadrupole couplings", "method": {"name": "r²SCAN", "program": "dft", "known_error": "In our tests on 74 crystals, 83 quadrupole couplings of various elements lay typically 10% from the measured ones, and within 25% four times in five, though small ones can be far off."}, "notes": ["The gradients are for atoms at rest. Vzz is the tensor's principal value of largest size. A coupling is the size of eQVzz/h, for the isotope's tabulated quadrupole moment Q (Stone, IAEA, INDC(NDS)-0833, 2021). A site's number counts its element's sites in the structure's order.", "Spin–orbit coupling is left out, which can move the gradients at and beside Hf. In our tests it moved some heavy elements' by next to nothing, and Bi's in Bi₂Se₃ by over half."], "structure": {"cell": {"a": 3.33, "c": 13.643}, "sites": [["Hf", "1a", 0, 0, 0], ["Zr", "1a", 0, 0, 0.3122], ["Zr", "1b", "1/3", "2/3", 0.4992], ["Zr", "1b", "1/3", "2/3", 0.8152], ["Ge", "1a", 0, 0, 0.6574], ["Ge", "1b", "1/3", "2/3", 0.1548], ["C", "1c", "2/3", "1/3", 0.4055], ["C", "1c", "2/3", "1/3", 0.9108]], "relaxed_in": "r²SCAN", "starting_structure": "a calculated one from the Open Quantum Materials Database"}, "values": {"sites": {"Hf": {"Vzz_1e21_V_per_m2": 3.21, "asymmetry": 0.0, "isotope": "177Hf", "quadrupole_coupling_size_MHz": 262, "highest_NQR_line_MHz": 56.1}, "Zr1": {"Vzz_1e21_V_per_m2": 1.23, "asymmetry": 0.0, "isotope": "91Zr", "quadrupole_coupling_size_MHz": 5.21, "highest_NQR_line_MHz": 1.56}, "Zr2": {"Vzz_1e21_V_per_m2": 1.25, "asymmetry": 0.0, "isotope": "91Zr", "quadrupole_coupling_size_MHz": 5.33, "highest_NQR_line_MHz": 1.6}, "Zr3": {"Vzz_1e21_V_per_m2": 0.92, "asymmetry": 0.0, "isotope": "91Zr", "quadrupole_coupling_size_MHz": 3.9, "highest_NQR_line_MHz": 1.17}, "Ge1": {"Vzz_1e21_V_per_m2": -21.9, "asymmetry": 0.0, "Vzz_axis": "along c", "isotope": "73Ge", "quadrupole_coupling_size_MHz": 104, "highest_NQR_line_MHz": 17.3}, "Ge2": {"Vzz_1e21_V_per_m2": -20.8, "asymmetry": 0.0, "Vzz_axis": "along c", "isotope": "73Ge", "quadrupole_coupling_size_MHz": 98.4, "highest_NQR_line_MHz": 16.4}, "C1": {"Vzz_1e21_V_per_m2": 0.13, "asymmetry": 0.0}, "C2": {"Vzz_1e21_V_per_m2": 0.12, "asymmetry": 0.0}}}, "ground_state": {"method": "r²SCAN", "program": "dft", "energy_above_hull_meV_per_atom": 64, "magnetic_order": "none"}, "notes_on_the_results": {"notes": ["By Löwdin's projections, Ge1's p orbital along the axis of Vzz holds 1.23 electrons, and the two across it 0.84 each on average; Ge2's p orbital along the axis of Vzz holds 1.23 electrons, and the two across it 0.85 each on average. These counts move charge from anions to cations, so they compare only between sites with like neighbours, and to about 0.03 electron. In our tests such counts followed large changes of a gradient, but not always those of about 10%.", "At Hf, Zr1, Zr2, Zr3, C1 and C2, a coarser mesh of k-points may change the gradient by up to a quarter, or by 0.04 × 10²¹ V/m² where it is small."]}, "run_times": {"this_property": ["r²SCAN single point with electric field gradients, 2 runs (8 atoms): 15 s (1,805 k-points) and 27 s (3,528 k-points) on 16 vCPUs (AMD EPYC).", "r²SCAN single point (8 atoms, 900 k-points): 32 s on 4 vCPUs (AMD EPYC).", "Together these used 13 vCPU-minutes."]}}